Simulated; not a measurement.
{"formula": "Cs2NaTbCl6", "space_group": "Fm-3m", "property": "electronic permittivity and Born charges", "method": {"name": "HSE06 perturbation theory, with the ions held, on the structure from r²SCAN+rVV10", "program": "our DFT code", "known_error": "In our tests of HSE06 on 19 crystals without moments, the electronic permittivity was typically 2% from the measured one, and at worst 35% too low, but no tested crystal had 4f in the core."}, "notes": ["The indices and the reflectance, at normal incidence, hold well below the gap and above the vibrations, and the polarisability is by Clausius and Mossotti's relation.", "Tensors have x along a and y in the plane of a and b, and a Born tensor is that of the atom at its site's listed position, with a row for each direction of the field.", "The structure's stability wasn't tested in HSE06.", "The remaining notes are on the crystal's structure and ground state.", "Tb is calculated as trivalent, with its 4f electrons held in the core, so their moment and levels are left out. Its PAW file is pslibrary's, regenerated with an added f projector that was set by agreement with VASP.", "The gap in r²SCAN+rVV10 is usually too narrow, but the 4f levels that are left out, above all Pr's and Tb's, can really lie inside a wide gap, and make the real one narrower still."], "values": {"electronic_permittivity": 2.66, "refractive_index": 1.63, "principal_refractive_indices": [1.631, 1.631, 1.631], "birefringence": 0.0, "reflectance_below_the_gap": 0.058, "electronic_polarisability_Å3_per_formula_unit": 25.8, "electronic_permittivity_tensor": [[2.66, 0, 0], [0, 2.66, 0], [0, 0, 2.66]], "born_charges_e": [{"site": "Cs", "mean": 1.31}, {"site": "Na", "mean": 1.24}, {"site": "Tb", "mean": 3.43}, {"site": "Cl", "mean": -1.22, "tensor": [[-1.86, 0, 0], [0, -0.89, 0], [0, 0, -0.89]]}]}, "structure": {"cell": {"a": 10.658}, "sites": [["Cs", "8c", 0.25, 0.25, 0.25], ["Na", "4a", 0, 0, 0], ["Tb", "4b", 0.5, 0.5, 0.5], ["Cl", "24e", 0.2535, 0, 0]], "relaxed_in": "r²SCAN+rVV10", "starting_structure": "a calculated one from the Materials Project"}, "ground_state": {"method": "r²SCAN+rVV10", "program": "our DFT code", "energy_above_hull_meV_per_atom": 0, "magnetic_order_without_4f_moments": "none"}, "run_times": {"this_property": ["Our DFT code, HSE06 single point (10 atoms, 2×2×2 k-mesh): 14 s on 16 vCPUs (AMD EPYC).", "Our DFT code, HSE06 DFPT permittivity and Born charges with their ground state (10 atoms, 2×2×2 k-mesh, 2×2×2 k-mesh for the field's response in a reduced basis, 6×6×6 k-mesh for the sum of the electric susceptibility, 2×2×2 k-mesh for the exact exchange in that response): 6.5 min on 16 vCPUs (AMD EPYC).", "Together these used 1.8 vCPU-hours."]}}